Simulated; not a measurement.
{"formula": "Hf6AuGa", "space_group": "Pm-3", "property": "Mössbauer parameters", "of": {"nucleus": "197Au"}, "method": {"name": "r²SCAN", "program": "dft", "known_error": "In our tests on ten salts, and no alloy, its splittings missed the measured ones by 0.4 mm/s on average, and by as much where they were small."}, "notes": ["The parameters are for atoms at rest. They are calculated with harder PAW data than usual. Velocities are for the γ ray of 77.3 keV.", "The hyperfine field rests on the calculated magnetic order, leaves out its orbital and dipolar parts, which can be as large, and isn't given as a value. It has hardly been tested at this nucleus, and may be several times off.", "The line was fitted to shifts from −1.47 to +2.45 mm/s, so one outside that range may be further off.", "The values leave out spin–orbit coupling."], "caution": "The crystal's structure or ground state is in some doubt; see the notes after the results.", "values": {"sites": {"Au": {"isomer_shift_mm_per_s": null, "quadrupole_splitting_mm_per_s": 0, "contact_hyperfine_field_T": null}}}, "structure": {"cell": {"a": 5.434}, "sites": [["Hf", "6f", 0.2487, 0, 0.5], ["Au", "1a", 0, 0, 0], ["Ga", "1b", 0.5, 0.5, 0.5]], "relaxed_in": "r²SCAN", "starting_structure": "a guess, made by putting other elements into a known structure and scaling its cell"}, "ground_state": {"method": "r²SCAN", "program": "dft", "energy_above_hull_meV_per_atom": 82, "magnetic_order": "ferromagnetic", "kind_of_order_is_decided_in_this_method": false}, "notes_on_the_results": {"notes": ["At Au the isomer shift comes out as +4.60 mm/s.", "At Au the calculation gives a contact hyperfine field of −9.6 T, counted as positive along the crystal's net spin moment.", "By Löwdin's projections, Au's d orbitals hold 9.41 electrons. These counts move charge from anions to cations, so they compare only between sites with like neighbours, and to about 0.03 electron.", "The isomer shift is against a source in Pt, from the density at the nucleus by a straight line that is fitted to the measured shifts of 12 sites. It misses those by nearly a fifth of their range, so the shift isn't given as a value.", "The remaining notes are on the crystal's structure and ground state.", "The magnetic order is undecided, since the lowest states are too close to rank with confidence. DFT often gives a metal weak moments that the real one lacks, so this one's may not be real."]}, "run_times": {"this_property": ["r²SCAN single point with electric field gradients, 2 runs (8 atoms, spin-polarised, 800 eV cutoff): 1.7 min (2,662 k-points) and 2.5 min (1,372 k-points) on 16 vCPUs.", "r²SCAN single point (8 atoms, 9×9×9 k-mesh, spin-polarised): 2.1 min on 4 vCPUs (Intel Xeon).", "Together these used 76 vCPU-minutes."]}}